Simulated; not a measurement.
{"formula": "KLiTlI3", "space_group": "P2_1/m", "property": "electric field gradients and quadrupole couplings", "method": {"name": "r²SCAN+rVV10", "program": "dft", "known_error": "In our tests on 74 crystals, 83 quadrupole couplings of various elements lay typically 10% from the measured ones, and within 25% four times in five, though small ones can be far off."}, "notes": ["The gradients are for atoms at rest. Vzz is the tensor's principal value of largest size. A coupling is the size of eQVzz/h, for the isotope's tabulated quadrupole moment Q (Stone, IAEA, INDC(NDS)-0833, 2021). A site's number counts its element's sites in the structure's order.", "Spin–orbit coupling is left out, which can move the gradients at and beside Tl and I. In our tests it moved some heavy elements' by next to nothing, and Bi's in Bi₂Se₃ by over half.", "We haven't compared a gradient at Tl with measurement, so the known error doesn't cover it.", "The remaining notes are on the crystal's structure and ground state.", "Without spin–orbit coupling, the gap in r²SCAN+rVV10 of a halide of Tl or Pb is typically about 10% too narrow.", "With spin–orbit coupling a gap in r²SCAN+rVV10 is usually too narrow, so it needn't be nearer the real one than the gap without."], "structure": {"cell": {"a": 10.291, "b": 4.652, "c": 10.433, "beta": 99.87}, "sites": [["K", "2e", 0.165, 0.25, 0.2083], ["Li", "2e", 0.0884, 0.25, 0.6007], ["Tl", "2e", 0.6462, 0.25, 0.1558], ["I", "2e", 0.0993, 0.25, 0.8605], ["I", "2e", 0.5947, 0.25, 0.8309], ["I", "2e", 0.8186, 0.25, 0.5009]], "relaxed_in": "r²SCAN+rVV10", "starting_structure": "a calculated one from the Alexandria database"}, "values": {"sites": {"K": {"Vzz_1e21_V_per_m2": 0.91, "asymmetry": 0.33, "isotope": "39K", "quadrupole_coupling_size_MHz": 1.33, "highest_NQR_line_MHz": 0.675}, "Li": {"Vzz_1e21_V_per_m2": -0.038, "asymmetry": 0.7, "isotope": "7Li", "quadrupole_coupling_size_MHz": 0.037, "highest_NQR_line_MHz": 0.02}, "Tl": {"Vzz_1e21_V_per_m2": 1.95, "asymmetry": 0.67}, "I1": {"Vzz_1e21_V_per_m2": -4.48, "asymmetry": 0.64, "Vzz_axis": "along b", "isotope": "127I", "quadrupole_coupling_size_MHz": 74.6, "highest_NQR_line_MHz": 21.0}, "I2": {"Vzz_1e21_V_per_m2": 4.34, "asymmetry": 0.38, "Vzz_axis": "at 58° to its shortest bond (to Tl)", "isotope": "127I", "quadrupole_coupling_size_MHz": 72.2, "highest_NQR_line_MHz": 21.1}, "I3": {"Vzz_1e21_V_per_m2": 6.63, "asymmetry": 0.41, "Vzz_axis": "along b", "isotope": "127I", "quadrupole_coupling_size_MHz": 110, "highest_NQR_line_MHz": 32.1}}}, "ground_state": {"method": "r²SCAN+rVV10", "program": "dft", "energy_above_hull_meV_per_atom": 40, "magnetic_order": "none"}, "notes_on_the_results": {"notes": ["By Löwdin's projections, I1's p orbital along the axis of Vzz holds 1.86 electrons, and the two across it 1.86 each on average; I2's p orbital along the axis of Vzz holds 1.80 electrons, and the two across it 1.82 each on average; I3's p orbital along the axis of Vzz holds 1.87 electrons, and the two across it 1.88 each on average. These counts move charge from anions to cations, so they compare only between sites with like neighbours, and to about 0.03 electron. In our tests an imbalance of under 0.2 electron followed the gradient poorly."]}, "run_times": {"this_property": ["r²SCAN+rVV10 single point with electric field gradients (12 atoms, 72 k-points): 10 s on 16 vCPUs (AMD EPYC).", "r²SCAN+rVV10 single point (12 atoms, 72 k-points): 17 s on 16 vCPUs (Intel Xeon).", "Together these used 7.2 vCPU-minutes."]}}